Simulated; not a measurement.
{"formula": "BaWN3", "space_group": "P2_1/c", "property": "effective masses", "method": {"name": "r²SCAN without spin–orbit coupling or phonons, as the bare bands' conductivity masses, averaged over each edge's carriers at 300 K", "program": "Our DFT code and BoltzTraP2 26.3.1", "known_error": "In our tests against HSE06 with spin–orbit coupling, r²SCAN's mean masses were 8% off for the electrons of 12 semiconductors and 13% off for the holes of nine, which were mostly too light."}, "notes": ["A carrier's mass is the harmonic mean over directions.", "The distance to the next band is the least at one k-point, among the states within 0.1 eV of the edge.", "Spin–orbit coupling on its heavy atoms can change the masses markedly.", "Coordinates of k are in the reciprocal axes of the conventional cell.", "The remaining notes are on the crystal's structure and ground state.", "The gap in r²SCAN is typically 20 to 30% too narrow, by our tests."], "caution": "The crystal's structure or ground state is in some doubt; see the notes after the results.", "values": {"electron_mass_mₑ": 0.98, "electron_masses_by_direction_mₑ": {"normal to the bc plane": 0.48, "along b": 1.6, "along c": 3.0}, "electron_density_of_states_mass_mₑ": 3.3, "effective_density_of_conduction_states_at_300_K_per_cm3": 1.5e+20, "conduction_bottom_at": "near k = (0.34, 0.26, −0.64)", "distance_to_the_next_conduction_band_eV": 0.0, "hole_mass_mₑ": 1.3, "hole_masses_by_direction_mₑ": {"at 8° from the normal to the bc plane": 0.63, "along b": 2.3, "at 8° from c": 4.6}, "hole_density_of_states_mass_mₑ": 3.8, "effective_density_of_valence_states_at_300_K_per_cm3": 1.8e+20, "valence_top_at": "near k = (0, 0.22, 0)", "distance_to_the_next_valence_band_eV": 0.0}, "structure": {"cell": {"a": 7.603, "b": 5.733, "c": 10.22, "beta": 131.14}, "sites": [["Ba", "4e", 0.21, 0.2392, 0.3698], ["W", "4e", 0.3417, 0.7374, 0.638], ["N", "4e", 0.0825, 0.565, 0.5706], ["N", "4e", 0.2949, 0.7434, 0.9441], ["N", "4e", 0.375, 0.0596, 0.7081]], "relaxed_in": "r²SCAN", "starting_structure": "a calculated one from the Materials Project"}, "ground_state": {"method": "r²SCAN", "program": "our DFT code", "energy_above_hull_meV_per_atom": 37, "magnetic_order": "none"}, "notes_on_the_results": {"notes": ["The remaining notes are on the crystal's structure and ground state.", "Only estimates put some other structures of this formula higher, so one may still be lower. They rest on stored DFT results in VASP's r²SCAN, shifted by a fit to the scale of our DFT code's r²SCAN. Only the shift depends on structures that a learned potential relaxed."]}, "run_times": {"this_property": ["Our DFT code, r²SCAN single point with band energies, 6 runs (20 atoms, 32 k-points): from 9 s (bands at 67 k-points) to 23 s (bands at 320 k-points) on 16 vCPUs (AMD EPYC), summing to 93 s.", "Our DFT code, r²SCAN single point with band energies (20 atoms, 32 k-points, bands at 2 k-points): 10 s on 4 vCPUs (AMD EPYC).", "BoltzTraP2, band interpolation and Boltzmann transport (20 atoms, 7 bands, 602 irreducible k-points): 33 s on 4 vCPUs (AMD EPYC).", "Together these used 28 vCPU-minutes."]}}